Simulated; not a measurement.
{"reaction": "P(NEt2)3 → P(NHEt)(NEt2)2 + C2H4", "what": "Loss of an alkene from NEt2 in tris(diethylamino)phosphine, in the gas", "ligands": {"NEt2": "diethylamido", "NHEt": "ethylamido"}, "about": "Each species is calculated as one uncharged molecule in vacuum, in its lowest form found, whatever its form in a real solid, liquid or vapour. Molecules are chosen to fill series, and some have never been made.", "series": ["Loss of an alkene from NEt2 in M(NEt2)3, in the gas", "Loss of an alkene from X in PX3, in the gas"], "method": {"program": "The DFT code, in Gaussian basis sets, with all electrons and scalar relativity (X2C).", "structures": "Shapes, conformers and spins were searched with the learned potential OrbMol-v2. The lowest few of each spin were then relaxed in PBE0-D3(BJ), which also gave the harmonic vibrations. That used x2c-TZVPPall on C and H, and the energies' basis on other atoms.", "energies": "Single points on those structures, each with a search for lower electronic states, in x2c-TZVPPall (quadruple zeta from K on) with added diffuse functions, and with no counterpoise correction. Open shells are unrestricted, and so is a singlet where that lowers it. Each species has the spin that is lowest in ωB97M-V, which is the main method. ωB97M(2) is a double hybrid.", "CCSD(T)": "On restricted Hartree–Fock orbitals, in x2c-TZVPPall, plus MP2's change on going to x2c-QZVPPall with added diffuse functions. Hf to Hg instead have cc-pwCVTZ-PP and cc-pwCVQZ-PP, with core potentials. The valence is correlated, with any shells just under it, and the rest is frozen. It isn't extrapolated to a complete basis.", "thermal_terms": "An ideal gas at 1 bar, of rigid rotors with PBE0-D3(BJ)'s unscaled harmonic vibrations. The entropy of modes under about 100 cm⁻¹ is damped by Grimme's formula. Only one conformer counts, so entropies and free energies of floppy molecules are rough. All the methods share these terms, and the spin–orbit shift.", "charges_and_bond_orders": "Intrinsic charges and spin populations come from the DFT code's own form of intrinsic atomic orbitals, and bond orders are Wiberg–Mayer indices in similar orbitals.", "spin_orbit_coupling": "Only degenerate radicals' first-order lowering is counted, from their PBE0 orbitals, or for a free atom from the DFT code's built-in PBE atom."}, "check_against_measurements": "This kind of step is unchecked, as the check had no such case. On 16 measured enthalpies of reductive elimination (of H2, CH4, SiH4 or a halogen, mostly from groups 13 and 14), ωB97M-V is off by a mean of 11 kJ/mol (3.7%), and passes the marks that were set beforehand.", "check_of_the_search": "Of 139 random reactions that were searched again, with 2.5 times the effort and other random starts, 0 of 263 species and 2 of 32 saddles came out over 4 kJ/mol lower. The largest fall in a barrier was 41 kJ/mol (13%). The reaction enthalpies moved by a mean of 0.1 kJ/mol (0.04%). That leaves out 1 whose repeat hadn't ended.", "products_less_reactants": {"enthalpy_at_298_K_kJ_per_mol": {"ωB97M-V": 75.8, "PBE0-D3(BJ)": 86.2, "r²SCAN-D4": 77.4, "ωB97M(2)": 77.3, "CCSD(T)": 72.1}, "agreement": "The 5 values agree on its sign. They span 14 kJ/mol, or 19% of ωB97M-V's.", "its_parts_kJ_per_mol": {"ωB97M-V electronic energy": 86.4, "spin–orbit shift": 0.0, "PBE0-D3(BJ) zero-point energy": -14.5, "heating to 298 K": 3.9}, "PBE0-D3(BJ)_entropy_at_298_K_J_per_mol_K": 180, "ωB97M-V_Gibbs_energy_at_1_bar_kJ_per_mol": {"298 K": 22, "500 K": -15, "700 K": -52}, "D3(BJ)_dispersion's_part_of_PBE0's_value_kJ_per_mol": 22.0}, "barrier": {"path": "One step, in the reactant's spin, in which a hydrogen moves from the alkyl group's second carbon to the ligand's donor atom, whose bond to that group breaks. No other mechanism was searched, and one may be faster.", "search": "It's the lowest found in 48 tries with the learned potential OrbMol-v2, refined in PBE0-D3(BJ). Only the potential's own saddle, which lies close by, was followed downhill to both sides.", "check_against_measurements": "This kind of step is unchecked, as the check had no such case. A check on 9 measured activation energies (of β-hydride elimination from alkyls of B, Al and Ga, and of the decay of SiH4, Si2H6 and GeH4) missed its marks, as only 5 gave a saddle in PBE0. With ωB97M-V added for such saddles, 9 of the same cases give one, and ωB97M-V is off by a mean of 10 kJ/mol (6.3%), and most on Si2H6, whose saddle lies under its products. Its changes between like molecules are 83% off, and too few are clear for a verdict.", "from_the_separate_reactants_to_the_saddle_without_tunnelling": {"enthalpy_at_298_K_kJ_per_mol": {"ωB97M-V": 285.0, "PBE0-D3(BJ)": 280.1, "r²SCAN-D4": 272.8, "ωB97M(2)": 284.9, "CCSD(T)": 283.3}, "agreement": "The 5 values agree on its sign. They span 12 kJ/mol, or 4% of ωB97M-V's.", "its_parts_kJ_per_mol": {"ωB97M-V electronic energy": 300.6, "spin–orbit shift": 0.0, "PBE0-D3(BJ) zero-point energy": -15.1, "heating to 298 K": -0.4}, "PBE0-D3(BJ)_entropy_at_298_K_J_per_mol_K": -4, "ωB97M-V_Gibbs_energy_at_1_bar_kJ_per_mol": {"298 K": 286, "500 K": 286, "700 K": 286}, "D3(BJ)_dispersion's_part_of_PBE0's_value_kJ_per_mol": -2.8}, "saddle_in_PBE0-D3(BJ)": {"imaginary_wavenumber_cm⁻¹": 904, "breaking": [{"bond": "C–H", "length_Å": 1.755, "order": 0.26}, {"bond": "N–C", "length_Å": 1.558, "order": 0.85}], "forming": [{"bond": "N–H", "length_Å": 1.131, "order": 0.59}], "moving_hydrogen's_intrinsic_charge_e": 0.28, "centre's_intrinsic_charge_e": 0.89, "atoms_Å": "P 0.000 0.000 0.000; C 2.336 0.127 2.198; C 2.604 0.346 0.724; N 1.499 1.033 0.023; C 2.037 1.796 -1.224; C 2.366 3.118 -0.618; H 3.214 -0.320 2.666; H 1.483 -0.529 2.370; H 2.139 1.081 2.692; H 2.812 -0.595 0.210; H 3.474 0.995 0.604; H 2.842 1.182 -1.639; H 1.217 1.832 -1.938; H 1.475 2.071 0.474; H 1.958 3.969 -1.161; H 3.428 3.272 -0.424; C -1.658 2.548 0.993; C -1.070 2.451 -0.407; N -0.935 1.092 -0.935; C -2.191 0.529 -1.421; C -2.550 1.040 -2.804; H -1.789 3.596 1.271; H -0.997 2.092 1.733; H -2.630 2.056 1.065; H -0.094 2.946 -0.419; H -1.697 3.004 -1.110; H -3.012 0.737 -0.722; H -2.092 -0.557 -1.459; H -1.776 0.777 -3.526; H -3.494 0.604 -3.136; H -2.666 2.125 -2.817; C -0.784 -3.449 -1.206; C 0.304 -2.581 -0.601; N 0.318 -1.216 -1.103; C 0.590 -1.031 -2.518; C 1.955 -1.533 -2.954; H -0.663 -3.567 -2.284; H -1.771 -3.021 -1.019; H -0.757 -4.446 -0.763; H 0.165 -2.522 0.481; H 1.282 -3.048 -0.762; H -0.188 -1.528 -3.109; H 0.496 0.033 -2.728; H 2.050 -2.614 -2.838; H 2.749 -1.056 -2.378; H 2.117 -1.301 -4.008"}}, "rates": {"method": "Transition-state theory for this one path, with no tunnelling or recrossing. It's capped where the step or its reverse would outrun the collisions of hard spheres 5 Å across. It's the forward rate alone, in the high-pressure limit, so a small molecule at a reactor's pressure can be far slower, and a surface far faster. The rates aren't checked against measurements, and an error of 10 kJ/mol changes one 8-fold at 300 °C. The methods share their entropies, whose error can be tenfold too, and isn't in the spread.", "200 °C": {"log10_of_the_rate_per_s": {"ωB97M-V": -18.6, "PBE0-D3(BJ)": -18.1, "r²SCAN-D4": -17.2, "ωB97M(2)": -18.6, "CCSD(T)": -18.4}, "spread_across_methods_in_powers_of_ten": 1.3, "in_ωB97M-V": {"set_by": "the saddle", "ΔH_kJ_per_mol": 285, "log10_of_the_prefactor_of_exp(−ΔH/RT)_per_s": 12.9}}, "300 °C": {"log10_of_the_rate_per_s": {"ωB97M-V": -13.0, "PBE0-D3(BJ)": -12.5, "r²SCAN-D4": -11.9, "ωB97M(2)": -13.0, "CCSD(T)": -12.8}, "spread_across_methods_in_powers_of_ten": 1.1, "in_ωB97M-V": {"set_by": "the saddle", "ΔH_kJ_per_mol": 285, "log10_of_the_prefactor_of_exp(−ΔH/RT)_per_s": 13.0}}, "400 °C": {"log10_of_the_rate_per_s": {"ωB97M-V": -9.0, "PBE0-D3(BJ)": -8.7, "r²SCAN-D4": -8.1, "ωB97M(2)": -9.0, "CCSD(T)": -8.9}, "spread_across_methods_in_powers_of_ten": 0.9, "in_ωB97M-V": {"set_by": "the saddle", "ΔH_kJ_per_mol": 285, "log10_of_the_prefactor_of_exp(−ΔH/RT)_per_s": 13.1}}}, "species": [{"species": "P(NEt2)3", "name": "tris(diethylamino)phosphine", "formula": "C12H30N3P", "spin": "singlet", "starts_relaxed": {"by the learned potential": 52, "by DFT, until clearly higher": 2}, "in_PBE0-D3(BJ)": {"bonds_to_the_centre": [{"ligand": "NEt2", "count": 2, "distances_Å": {"P–N": 1.701}, "bond_order": 0.9, "relaxed_force_constant_N_per_m": 367, "ligand's_intrinsic_charge_e": -0.3}, {"ligand": "NEt2", "count": 1, "distances_Å": {"P–N": 1.735}, "bond_order": 0.83, "relaxed_force_constant_N_per_m": 332, "ligand's_intrinsic_charge_e": -0.31}], "angles_degrees": {"N–P–N": [97, 99, 111]}, "centre's_charge_e": {"intrinsic": 0.9, "Bader": 2.1}, "dipole_moment_D": 1.1, "highest_filled_level_eV": -5.45, "orbital_gap_eV": 5.23, "zero_point_energy_kJ_per_mol": 1105.5, "entropy_at_298_K_J_per_mol_K": 626, "strongest_harmonic_infrared_bands_[cm⁻¹,km/mol]": [[1042, 226], [1249, 109], [1404, 136], [3048, 153], [3124, 274]], "atoms_Å": "P 0.000 0.000 0.000; C 3.491 -0.282 0.282; C 2.432 0.656 0.841; N 1.372 1.001 -0.090; C 1.770 1.734 -1.277; C 2.475 3.045 -0.971; H 4.238 -0.511 1.045; H 4.016 0.158 -0.569; H 3.041 -1.220 -0.048; H 2.906 1.572 1.208; H 1.955 0.187 1.705; H 2.416 1.126 -1.925; H 0.862 1.937 -1.846; H 3.452 2.890 -0.510; H 1.879 3.663 -0.297; H 2.635 3.605 -1.895; C -1.720 2.382 1.345; C -1.243 2.402 -0.101; N -1.122 1.097 -0.741; C -2.406 0.530 -1.125; C -2.953 1.137 -2.405; H -1.826 3.401 1.723; H -1.006 1.856 1.980; H -2.687 1.887 1.447; H -0.277 2.903 -0.148; H -1.929 3.003 -0.706; H -3.146 0.642 -0.320; H -2.275 -0.543 -1.268; H -2.263 0.974 -3.234; H -3.913 0.683 -2.661; H -3.115 2.212 -2.309; C -1.026 -3.435 -1.271; C 0.118 -2.570 -0.769; N 0.047 -1.190 -1.204; C 0.141 -0.941 -2.628; C 1.436 -1.419 -3.264; H -1.041 -3.502 -2.360; H -1.987 -3.035 -0.942; H -0.928 -4.451 -0.883; H 0.114 -2.558 0.323; H 1.073 -3.021 -1.068; H -0.707 -1.407 -3.148; H 0.025 0.132 -2.778; H 1.533 -2.505 -3.224; H 2.301 -0.986 -2.758; H 1.471 -1.124 -4.314"}}, {"species": "P(NHEt)(NEt2)2", "name": "bis(diethylamino)(ethylamino)phosphine", "formula": "C10H26N3P", "spin": "singlet", "starts_relaxed": {"by the learned potential": 64, "by DFT, until clearly higher": 2}, "in_PBE0-D3(BJ)": {"bonds_to_the_centre": [{"ligand": "NHEt", "count": 1, "distances_Å": {"P–N": 1.726}, "bond_order": 0.85, "relaxed_force_constant_N_per_m": 342, "ligand's_intrinsic_charge_e": -0.31}, {"ligand": "NEt2", "count": 2, "distances_Å": {"P–N": 1.698}, "bond_order": 0.91, "relaxed_force_constant_N_per_m": 373, "ligand's_intrinsic_charge_e": -0.3}], "angles_degrees": {"N–P–N": [96, 97, 113]}, "centre's_charge_e": {"intrinsic": 0.91, "Bader": 2.1}, "dipole_moment_D": 1.0, "highest_filled_level_eV": -5.68, "orbital_gap_eV": 5.45, "zero_point_energy_kJ_per_mol": 956.8, "entropy_at_298_K_J_per_mol_K": 588, "strongest_harmonic_infrared_bands_[cm⁻¹,km/mol]": [[941, 139], [1043, 132], [1252, 125], [1404, 102], [3126, 225]], "atoms_Å": "P 0.000 0.000 0.000; C 0.054 3.289 -2.369; C 0.478 1.926 -1.864; N -0.186 1.603 -0.613; H 0.315 4.072 -1.652; H -1.026 3.325 -2.523; H 0.548 3.526 -3.313; H 1.574 1.885 -1.777; H 0.201 1.158 -2.590; H 0.051 2.263 0.115; C -1.272 -1.624 3.053; C -0.395 -0.461 2.619; N -0.857 0.253 1.444; C -2.165 0.875 1.523; C -2.278 1.917 2.623; H -2.282 -1.300 3.312; H -0.847 -2.108 3.934; H -1.351 -2.370 2.260; H -0.285 0.239 3.456; H 0.609 -0.828 2.392; H -2.353 1.357 0.564; H -2.949 0.118 1.656; H -3.258 2.398 2.585; H -1.514 2.688 2.506; H -2.165 1.481 3.617; C -1.647 -3.167 -0.879; C -0.622 -2.184 -1.422; N -0.932 -0.789 -1.180; C -2.187 -0.297 -1.714; C -2.338 -0.512 -3.210; H -1.318 -4.193 -1.057; H -2.620 -3.046 -1.358; H -1.785 -3.034 0.195; H 0.351 -2.377 -0.961; H -0.492 -2.355 -2.497; H -3.041 -0.755 -1.196; H -2.226 0.772 -1.503; H -2.394 -1.569 -3.474; H -1.499 -0.074 -3.755; H -3.256 -0.037 -3.563"}}, {"species": "C2H4", "name": "ethylene", "formula": "C2H4", "smiles": "C=C", "spin": "singlet"}], "run_times": ["search over shapes, conformers and spins, with the learned potential OrbMol-v2, 3 runs (6 to 46 atoms): 14 to 733 s each on 4 vCPUs (AMD EPYC).", "PBE0-D3(BJ) relaxations and vibrations, in the DFT code, 2 runs (40 to 46 atoms): 357 to 497 s each on 16 vCPUs (AMD EPYC).", "single points in four functionals, with PBE0's charges and bond orders, in the DFT code, 3 runs (40 to 46 atoms): 244 to 528 s each on 16 vCPUs (AMD EPYC).", "PBE0-D3(BJ) relaxations and vibrations, in the DFT code (6 atoms): 10 s on 4 vCPUs (AMD EPYC).", "single points in four functionals, with PBE0's charges and bond orders, in the DFT code (6 atoms): 17 s on 4 vCPUs (AMD EPYC).", "CCSD(T) in a triple-zeta basis, and MP2 in a quadruple-zeta one, in the DFT code, 3 runs (40 to 46 atoms): 95 to 209 s each on one H200.", "CCSD(T) in a triple-zeta basis, and MP2 in a quadruple-zeta one, in the DFT code (6 atoms): 5 s on 4 vCPUs (AMD EPYC).", "search for the saddle point, with the learned potential OrbMol-v2 (46 atoms): 1,803 s on 4 vCPUs (AMD EPYC).", "PBE0-D3(BJ) saddle search and vibrations, in the DFT code (46 atoms): 516 s on 16 vCPUs (AMD EPYC)."]}